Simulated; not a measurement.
{"formula": "Ti2MnFePt2Ga2", "space_group": "P-4m2", "property": "Bader charges", "method": {"name": "r²SCAN, with Bader's analysis of the density", "program": "our DFT code", "known_error": "In our tests on over 100 crystals, our DFT code's and VASP's mean charges of an element differed by 0.01 e in the median, and by about 0.3 e at most, in perchlorates, where our DFT code's match a calculation with all the electrons."}, "notes": ["A Bader charge is not an oxidation state: in a salt it's usually smaller, and in an alloy it also counts how the atoms share the space.", "Our own script averages the atoms' charges, and gives any maximum of the density on a bond between two like atoms of a non-metal or metalloid to those atoms.", "Electrons between the atoms, as in an electride, count as an atom's unless the density has a maximum there.", "The values leave out spin–orbit coupling.", "The remaining notes are on the crystal's structure and ground state.", "r²SCAN puts the magnetic metals Cr, Fe and Co too low in energy beside many of their compounds, so one that has been made can seem unstable, most of all where that element is among its competing phases.", "r²SCAN can give a metal moments that are too large, or that the real one lacks, and can choose the wrong order."], "values": {"mean_charges_e": {"Ti": 1.41, "Mn": 0.32, "Fe": -0.11, "Pt": -1.69, "Ga": 0.17}, "mean_basin_volumes_Å3": {"Ti": 9.6, "Mn": 12.9, "Fe": 13.1, "Pt": 21.9, "Ga": 13.3}}, "structure": {"cell": {"a": 4.268, "c": 6.345}, "sites": [["Ti", "2g", 0, 0.5, 0.2612], ["Mn", "1a", 0, 0, 0], ["Fe", "1c", 0.5, 0.5, 0.5], ["Pt", "1b", 0.5, 0.5, 0], ["Pt", "1d", 0, 0, 0.5], ["Ga", "2g", 0, 0.5, 0.7441]], "relaxed_in": "r²SCAN", "starting_structure": "a calculated one from the Open Quantum Materials Database"}, "ground_state": {"method": "r²SCAN", "program": "our DFT code", "energy_above_hull_meV_per_atom": 88, "magnetic_order": "ferrimagnetic"}, "run_times": {"this_property": ["Our DFT code, r²SCAN single point with Bader charges (8 atoms, 720 k-points, spin-polarised): 2.3 min on 4 vCPUs (AMD EPYC)."]}}